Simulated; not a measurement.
{"formula": "Zr2V3Ru", "space_group": "P6_3/mmc", "property": "orbital make-up of the electronic states", "method": {"name": "r²SCAN, with Löwdin's projections of the states", "program": "our DFT code", "known_error": "In our tests on 61 crystals, our DFT code and VASP agreed within 0.05 eV on a centre and 1 point on a share nine times in ten, but another choice of orbitals often changes a share by 10 to 60% of itself, and typically moves a centre by 0.1 eV, or by 0.3 for an early metal's d and 0.7 for a metal's p."}, "notes": ["Our DFT code projects the states on free atoms' orbitals, made orthogonal by Löwdin's method, and our own script averages over energy, so counts and shares are approximate.", "A shell's centre is the mean energy of the middle 80% of its filled states, over all its element's atoms, and its marks are the means around their 10% and 90% points. Its count includes its share of the bonds, so a formally empty shell has one too.", "Energies are from the Fermi level, and states are counted down to −12 eV, or −17 for Zr 4d and V 3d. A shell may have gaps between its marks, so its centre is a mean and needn't be a level. Weight in a distant band can pull a mark far out, and the centre too.", "Densities of states are of both spins, and are converged to about 5%, except beside narrow peaks and in dips. Those at the Fermi level are averaged over about 0.1 eV, so beside a steep edge they take in its tail.", "The rest of the states lies in shells that aren't named, such as most elements' outer s, or in no orbital, as between the atoms. Most metals' empty p shells aren't projected on, so their neighbours' counts and shares take in part of that weight.", "The remaining notes are on the crystal's structure and ground state.", "A real form can lie above another if it is made at high pressure or temperature. DFT can also misrank two forms, as r²SCAN puts rutile above anatase, and hcp Co above bcc."], "caution": "The crystal's structure or ground state is in some doubt; see the notes after the results.", "values": {"filled_shells": {"Zr 4d": {"electrons_per_atom": 3.1, "centre_eV": -1.52, "lower_mark_eV": -3.5, "upper_mark_eV": -0.4}, "V 3d": {"electrons_per_atom": 3.9, "centre_eV": -1.37, "lower_mark_eV": -3.3, "upper_mark_eV": -0.3}, "Ru 4d": {"electrons_per_atom": 7.3, "centre_eV": -2.88, "lower_mark_eV": -3.8, "upper_mark_eV": -1.4}}, "states_at_the_fermi_level_per_eV_per_atom": 0.74, "mean_states_per_eV_per_atom_in_ranges_from_the_fermi_level": {"−1.5 to 0 eV": 1.53, "−0.3 to 0 eV": 1.18, "0 to 0.3 eV": 0.62, "0 to 1.5 eV": 1.05}, "shares_at_the_fermi_level_percent": {"V 3d": 65, "Zr 4d": 17, "Ru 4d": 4, "the rest": 15}, "states_at_the_fermi_level_per_eV_per_atom_of_its_element": {"Zr 4d": 0.37, "V 3d": 0.96, "Ru 4d": 0.17}}, "structure": {"cell": {"a": 5.286, "c": 8.177}, "sites": [["Zr", "4f", "1/3", "2/3", 0.0597], ["V", "6h", 0.8314, 0.6628, 0.25], ["Ru", "2a", 0, 0, 0]], "relaxed_in": "r²SCAN", "starting_structure": "a calculated one from the Materials Project"}, "ground_state": {"method": "r²SCAN", "program": "our DFT code", "energy_above_hull_meV_per_atom": 11, "magnetic_order": "antiferromagnetic", "kind_of_order_is_decided_in_this_method": false}, "notes_on_the_results": {"notes": ["Within 1.5 eV of the Fermi level the density of states, per eV and atom and averaged over about 0.1 eV, is highest (2.03) at −0.90 eV. It stays above half of that from −1.58 to −0.12 eV. Within 1.5 eV of the Fermi level it is lowest (0.58) at +0.20 eV.", "The remaining notes are on the crystal's structure and ground state.", "The crystal lies 11 meV per atom above another structure of this formula, one built by analogy with a form of Zr₂V₃Fe, in space group R-3m.", "The magnetic order is undecided, since the lowest states are too close to rank with confidence. DFT often gives a metal weak moments that the real one lacks, so this one's may not be real."]}, "run_times": {"this_property": ["Our DFT code, r²SCAN single point with density of states, 2 runs (12 atoms, 1,568-point k-mesh for the density of states, spin-polarised): 1.9 min (320 k-points) and 2.9 min (1,008 k-points) on 16 vCPUs (AMD EPYC)."]}}